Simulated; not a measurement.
{"formula": "TbAl", "space_group": "Pbcm", "property": "orbital make-up of the electronic states", "method": {"name": "r²SCAN, with Löwdin's projections of the states", "program": "our DFT code", "known_error": "In our tests on 61 crystals, our DFT code and VASP agreed within 0.05 eV on a centre and 1 point on a share nine times in ten, but another choice of orbitals often changes a share by 10 to 60% of itself, and typically moves a centre by 0.1 eV, or by 0.3 for an early metal's d and 0.7 for a metal's p."}, "notes": ["Our DFT code projects the states on free atoms' orbitals, made orthogonal by Löwdin's method, and our own script averages over energy, so counts and shares are approximate.", "A shell's centre is the mean energy of the middle 80% of its filled states, over all its element's atoms, and its marks are the means around their 10% and 90% points. Its count includes its share of the bonds, so a formally empty shell has one too.", "Energies are from the Fermi level, and states are counted down to −17 eV. A shell may have gaps between its marks, so its centre is a mean and needn't be a level. Weight in a distant band can pull a mark far out, and the centre too.", "Densities of states are of both spins, and are converged to about 5%, except beside narrow peaks and in dips. Those at the Fermi level are averaged over about 0.1 eV, so beside a steep edge they take in its tail.", "The rest of the states lies in shells that aren't named, such as most elements' outer s, or in no orbital, as between the atoms. Most metals' empty p shells aren't projected on, so their neighbours' counts and shares take in part of that weight.", "The d shell of Tb is wide enough to take in part of the neighbours' states, so its weight in the filled states and at the Fermi level can be too high.", "The remaining notes are on the crystal's structure and ground state.", "Tb is calculated as trivalent, with its 4f electrons held in the core, so their moment and levels are left out. Its PAW file is pslibrary's, regenerated with an added f projector that was set by agreement with VASP."], "caution": "The crystal's structure or ground state is in some doubt; see the notes after the results.", "structure": {"cell": {"a": 5.833, "b": 11.441, "c": 5.619}, "sites": [["Tb", "4d", 0.0955, 0.1665, 0.25], ["Tb", "4d", 0.3354, 0.4857, 0.25], ["Al", "4c", 0.5665, 0.25, 0], ["Al", "4d", 0.165, 0.9003, 0.25]], "relaxed_in": "r²SCAN", "starting_structure": "a calculated one from the Materials Project"}, "values": {"filled_shells": {"Tb 5d": {"electrons_per_atom": 2.2, "centre_eV": -1.65, "lower_mark_eV": -4.6, "upper_mark_eV": -0.3}, "Al 3p": {"electrons_per_atom": 2.3, "centre_eV": -2.28, "lower_mark_eV": -5.6, "upper_mark_eV": -0.6}}, "states_at_the_fermi_level_per_eV_per_atom": 0.52, "mean_states_per_eV_per_atom_in_ranges_from_the_fermi_level": {"−1.5 to 0 eV": 0.72, "−0.3 to 0 eV": 0.6, "0 to 0.3 eV": 0.58, "0 to 1.5 eV": 0.72}, "shares_at_the_fermi_level_percent": {"Tb 5d": 70, "Al 3p": 20, "the rest": 10}, "states_at_the_fermi_level_per_eV_per_atom_of_its_element": {"Tb 5d": 0.73, "Al 3p": 0.2}}, "ground_state": {"method": "r²SCAN", "program": "our DFT code", "energy_above_hull_meV_per_atom": 0, "magnetic_order_without_4f_moments": "none"}, "notes_on_the_results": {"notes": ["Within 1.5 eV of the Fermi level the density of states, per eV and atom and averaged over about 0.1 eV, is highest (1.04) at +0.70 eV. Within 1.5 eV of the Fermi level it is lowest (0.48) at −0.05 eV.", "The remaining notes are on the crystal's structure and ground state.", "Learned potentials relaxed some other structures of this formula and put them higher, and DFT didn't calculate them, so one may still be lower."]}, "run_times": {"this_property": ["Our DFT code, r²SCAN single point with density of states (16 atoms, 126 k-points, 792-point k-mesh for the density of states): 46 s on 16 vCPUs (AMD EPYC)."]}}